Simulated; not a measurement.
{"series": "N atoms through sheets with two chalcogen vacancies, one in each face and as close as they can be", "what_changes": "the sheet", "about": "These values are gathered from the members' own records, and the series may have further members that aren't given here. A pair of members is compared in the methods that have both. The methods disagree on it if two put it in opposite orders, each by more than any stated margin, and it's otherwise too close to tell if one is within that margin. Signs are counted likewise. A percentage is null where the mean size is within the margin. Agreement between methods doesn't show that they're right.", "quantities": [{"quantity": "the barrier for one neutral atom to pass through, from where it lands on the upper face (0 where it falls into the opening; a low one can hide a deep trap, as it leaves out the energy to get away), in eV", "methods_and_checks": ["Plane-wave PAW DFT in VASP 6.6.1, on a neutral, free-standing sheet. r²SCAN+rVV10 (in TaS₂ and NbS₂, rev-vdW-DF2) relaxed the minima and paths, which the learned potential PET-MAD-S 1.6 proposed, and the other functionals are single points at its structures. Energies are static, with no zero-point terms. This kind missed its only measured barrier: r²SCAN+rVV10 gives 4.2 eV for H through flat graphene, four times the 1.0 eV that one lab infers for it (Sun et al., arXiv:1912.09220), perhaps of another process. H's binding to graphene is within 3% of a value inferred from its lifetime on graphite, and Si's bond in graphene's vacancy within 4% of its imaged length. Six of seven observed sites or moments are right. The exception is H on h-BN, which is seen on B in a thin film, and here rests unbonded. Nothing is checked for the chalcogenides, or for a barrier at a defect. The search can miss a lower path or minimum. Two random cases that were searched again, harder and from another seed, gave the same within 1 meV, which is too few to say how often. The cell's size is still untested for atoms. The other functionals are at the main one's lattice constant, so part of their spread is strain. In graphene and h-BN, RPBE gains about 0.8 eV for each Å by which the sheet's bonds lengthen in all, which can be most of a low barrier, and rev-vdW-DF2 a third of that. "], "members": [{"member": "monolayer 1H-MoS₂", "note": "In r²SCAN+rVV10 the top lies 6.4 eV under the free atom, so the barrier and any rate are only those of moving between two bound sites, and not of getting free. From above the atom first stopped at a height of 0.9 Å, but a way with no hump of over 0.1 eV leads on from there to a minimum that is 0.32 eV lower, in r²SCAN+rVV10 on the quicker settings. So that minimum is taken as the landing. In r²SCAN+rVV10 the opening holds the atom 5.5 eV more tightly than the perfect sheet's face does, so getting away costs more than passing.", "r²SCAN+rVV10": 0.3, "HSE06+D3(BJ)": 0.3, "rev-vdW-DF2": 0.3, "RPBE+D3(0)": 0.31}, {"member": "monolayer 1H-WS₂", "note": "In r²SCAN+rVV10 the top lies 6.0 eV under the free atom, so the barrier and any rate are only those of moving between two bound sites, and not of getting free. From above the atom first stopped at a height of 3.1 Å, but a way with no hump of over 0.1 eV leads on from there to a minimum that is 6.24 eV lower, in r²SCAN+rVV10 on the quicker settings, if the spin changes freely. So that minimum is taken as the landing. In r²SCAN+rVV10 the opening holds the atom 5.5 eV more tightly than the perfect sheet's face does, so getting away costs more than passing.", "r²SCAN+rVV10": 0.35, "HSE06+D3(BJ)": 0.33, "rev-vdW-DF2": 0.37, "RPBE+D3(0)": 0.38}], "agreement": {"margin": 0.1, "all methods": {"on_each_member's_sign": {"agree": 2, "disagree": 0}, "on_each_pair's_order": {"agree": 0, "disagree": 0, "too_close_to_tell": 1}}, "HSE06+D3(BJ) against r²SCAN+rVV10": {"on_each_member's_sign": {"agree": 2, "disagree": 0}, "on_each_pair's_order": {"agree": 0, "disagree": 0, "too_close_to_tell": 1}, "mean_difference": -0.01, "mean_absolute_difference_as_percent_of_the_mean_size": 3.1, "mean_absolute_difference_in_changes_between_members_as_percent_of_their_mean_size": null}, "rev-vdW-DF2 against r²SCAN+rVV10": {"on_each_member's_sign": {"agree": 2, "disagree": 0}, "on_each_pair's_order": {"agree": 0, "disagree": 0, "too_close_to_tell": 1}, "mean_difference": 0.01, "mean_absolute_difference_as_percent_of_the_mean_size": 3.1, "mean_absolute_difference_in_changes_between_members_as_percent_of_their_mean_size": null}, "RPBE+D3(0) against r²SCAN+rVV10": {"on_each_member's_sign": {"agree": 2, "disagree": 0}, "on_each_pair's_order": {"agree": 0, "disagree": 0, "too_close_to_tell": 1}, "mean_difference": 0.02, "mean_absolute_difference_as_percent_of_the_mean_size": 6.2, "mean_absolute_difference_in_changes_between_members_as_percent_of_their_mean_size": null}}}, {"quantity": "the atom's binding energy in the deepest minimum that was found at the opening with the sheet's atoms in their places, from the free atom (positive where it binds), in eV", "methods_and_checks": ["Plane-wave PAW DFT in VASP 6.6.1, on a neutral, free-standing sheet. r²SCAN+rVV10 (in TaS₂ and NbS₂, rev-vdW-DF2) relaxed the minima and paths, which the learned potential PET-MAD-S 1.6 proposed, and the other functionals are single points at its structures. Energies are static, with no zero-point terms. This kind missed its only measured barrier: r²SCAN+rVV10 gives 4.2 eV for H through flat graphene, four times the 1.0 eV that one lab infers for it (Sun et al., arXiv:1912.09220), perhaps of another process. H's binding to graphene is within 3% of a value inferred from its lifetime on graphite, and Si's bond in graphene's vacancy within 4% of its imaged length. Six of seven observed sites or moments are right. The exception is H on h-BN, which is seen on B in a thin film, and here rests unbonded. Nothing is checked for the chalcogenides, or for a barrier at a defect. The search can miss a lower path or minimum. Two random cases that were searched again, harder and from another seed, gave the same within 1 meV, which is too few to say how often. The cell's size is still untested for atoms. The other functionals are at the main one's lattice constant, so part of their spread is strain. In graphene and h-BN, RPBE gains about 0.8 eV for each Å by which the sheet's bonds lengthen in all, which can be most of a low barrier, and rev-vdW-DF2 a third of that. "], "members": [{"member": "monolayer 1H-MoS₂", "r²SCAN+rVV10": 6.66, "HSE06+D3(BJ)": 6.94, "rev-vdW-DF2": 6.84, "RPBE+D3(0)": 6.43}, {"member": "monolayer 1H-WS₂", "r²SCAN+rVV10": 6.4, "HSE06+D3(BJ)": 6.6, "rev-vdW-DF2": 6.58, "RPBE+D3(0)": 6.2}], "agreement": {"margin": 0.1, "all methods": {"on_each_member's_sign": {"agree": 2, "disagree": 0}, "on_each_pair's_order": {"agree": 1, "disagree": 0}}, "HSE06+D3(BJ) against r²SCAN+rVV10": {"on_each_member's_sign": {"agree": 2, "disagree": 0}, "on_each_pair's_order": {"agree": 1, "disagree": 0}, "mean_difference": 0.24, "mean_absolute_difference_as_percent_of_the_mean_size": 3.7, "mean_absolute_difference_in_changes_between_members_as_percent_of_their_mean_size": 30.8}, "rev-vdW-DF2 against r²SCAN+rVV10": {"on_each_member's_sign": {"agree": 2, "disagree": 0}, "on_each_pair's_order": {"agree": 1, "disagree": 0}, "mean_difference": 0.18, "mean_absolute_difference_as_percent_of_the_mean_size": 2.8, "mean_absolute_difference_in_changes_between_members_as_percent_of_their_mean_size": 0.0}, "RPBE+D3(0) against r²SCAN+rVV10": {"on_each_member's_sign": {"agree": 2, "disagree": 0}, "on_each_pair's_order": {"agree": 1, "disagree": 0}, "mean_difference": -0.215, "mean_absolute_difference_as_percent_of_the_mean_size": 3.3, "mean_absolute_difference_in_changes_between_members_as_percent_of_their_mean_size": 11.5}}}]}